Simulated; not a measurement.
{"material": "amorphous Sc₀.₉Si₀.₁O₁.₅₅ on Ge", "family": "amorphous insulators on silicon, germanium and other cubic channels", "design": {"channel": "Ge", "host": "Sc", "guest": "Si", "share": 0.1, "nitrogen": 0}, "what": "one cell of amorphous Sc₀.₉Si₀.₁O₁.₅₅", "formula": "Sc38O65Si4", "method": "Quenched from the melt with the learned potential PET-MAD, which also gave the vibrations, and relaxed with its cell in r²SCAN (our DFT code). The gap with vibrations is from one snapshot, so its difference from the gap at rest is noisy. A gap is at Γ. It passes over one filled level for every 20 anions, and up to as many empty ones that are spread over fewer than ten atoms. Our DFT code is version 0.2.0, and VASP is version 6.6.1, in our patched build r10. PET-MAD gives forces in two ways, as the gradient of its energy and by a quicker direct prediction, which needn't agree with it. This cell was quenched with the gradient, and the glasses in the method's own check against measurements with the direct forces. The optical permittivity is from r²SCAN in VASP.", "check_against_measurements": {"summary": "This method failed its check, against internal photoemission from one group on 12 channels and photoemission from seven groups on silicon. Between channels, a change in the insulator's conduction edge over the channel's valence edge was 0.68 eV off (root mean square), where 0.5 was allowed and predicting no change gives 0.70. A change of insulator was 0.69 eV off for electrons, against 0.64, and 0.87 for holes, against 0.92. Without silica, both were about twice as far off as predicting no change. Against internal photoemission, the conduction edges of insulators other than silica lay 0.5 eV too low on silicon, on average, and 0.5 eV too high on germanium. Barriers for holes were 0.7 eV too high on average, and Al₂O₃'s and HfO₂'s on silicon 0.9 to 2.3 eV too high. Nine of the alloy channels weren't compared, SiGe among them. The channel's gap, which the barrier for electrons subtracts, is unchecked, as are the density, the permittivity and the bonds.", "properties": {}}, "caveats": ["By our own rule, a cell is partly crystallised if its cations' strongest Bragg peak is over half a perfect crystal's. Glassy ones have 0.15 to 0.4 of it, and some lie between.", "The hybrid's gaps of these glasses can miss those of real films by about 2 eV either way. Silica's is 9.9 eV against a measured 8.9 (Afanas'ev and Stesmans, 2000)."], "quench_ps": 14.1, "partly_crystallised": false, "density_g_cm3": 3.591, "optical_permittivity_zz": 3.906, "gap_ev": {"r2scan": 4.342, "hse06": 5.529, "dielectric_dependent_pbe0": 6.349, "dielectric_dependent_pbe0_with_vibrations": 6.063}, "cations": {"Sc": {"anions_around": 5.842, "median_bond_angstrom": 2.113}, "Si": {"anions_around": 4.0, "median_bond_angstrom": 1.626}}, "largest_force_left_ev_angstrom": 0.015, "structure_from_learned_potential": {"lattice_angstrom": [[11.003, 0.0, 0.0], [0.0, 11.003, 0.0], [0.0, 0.0, 11.003]], "sites_fractional": [["O", 0.8815, 0.0879, 0.3685], ["Si", 0.927, 0.49, 0.4215], ["O", 0.9305, 0.4613, 0.0908], ["O", 0.4104, 0.6336, 0.9619], ["O", 0.7686, 0.3939, 0.8579], ["O", 0.4433, 0.7383, 0.2147], ["Sc", 0.6059, 0.6009, 0.6364], ["Sc", 0.3923, 0.3323, 0.2683], ["Sc", 0.3514, 0.1403, 0.0504], ["Sc", 0.0695, 0.6937, 0.3512], ["Sc", 0.1917, 0.9158, 0.1177], ["Sc", 0.0518, 0.8141, 0.8325], ["Sc", 0.7995, 0.5498, 0.1789], ["O", 0.4639, 0.4672, 0.6237], ["O", 0.2474, 0.8453, 0.8143], ["O", 0.2162, 0.2122, 0.75], ["Sc", 0.312, 0.6479, 0.1176], ["O", 0.6287, 0.5442, 0.0983], ["O", 0.624, 0.0839, 0.1386], ["Sc", 0.8418, 0.2601, 0.3299], ["O", 0.2073, 0.9207, 0.4569], ["O", 0.433, 0.2183, 0.5985], ["Sc", 0.5705, 0.8408, 0.5128], ["Sc", 0.6934, 0.8352, 0.7613], ["O", 0.6714, 0.6381, 0.7997], ["O", 0.4388, 0.1651, 0.3435], ["O", 0.5148, 0.7763, 0.687], ["O", 0.8082, 0.4623, 0.3405], ["O", 0.5161, 0.4302, 0.3791], ["Sc", 0.1319, 0.5606, 0.7202], ["Sc", 0.3412, 0.5355, 0.501], ["Sc", 0.9055, 0.7779, 0.5786], ["O", 0.6732, 0.216, 0.958], ["Sc", 0.3914, 0.7321, 0.8104], ["O", 0.5135, 0.3741, 0.8584], ["O", 0.4369, 0.9332, 0.421], ["O", 0.496, 0.2861, 0.1025], ["O", 0.694, 0.6952, 0.2533], ["Sc", 0.6692, 0.7401, 0.049], ["O", 0.2015, 0.7645, 0.2274], ["Si", 0.9219, 0.049, 0.7387], ["O", 0.0471, 0.2937, 0.9889], ["Sc", 0.3255, 0.0812, 0.4874], ["Sc", 0.8467, 0.5889, 0.8336], ["O", 0.3676, 0.9914, 0.1568], ["O", 0.6275, 0.9826, 0.6288], ["Si", 0.6447, 0.311, 0.8409], ["O", 0.9311, 0.1978, 0.7356], ["Sc", 0.05, 0.0144, 0.403], ["O", 0.7784, 0.877, 0.1152], ["O", 0.161, 0.1589, 0.4608], ["Sc", 0.5104, 0.0164, 0.2745], ["O", 0.9606, 0.8407, 0.4074], ["O", 0.8706, 0.769, 0.7637], ["Sc", 0.5002, 0.0908, 0.7119], ["O", 0.823, 0.654, 0.0037], ["O", 0.0518, 0.4953, 0.339], ["O", 0.2987, 0.6473, 0.6813], ["O", 0.9397, 0.613, 0.4976], ["O", 0.053, 0.997, 0.7828], ["O", 0.2704, 0.4127, 0.3677], ["Sc", 0.242, 0.0417, 0.8099], ["O", 0.6285, 0.87, 0.9281], ["O", 0.4804, 0.6763, 0.4504], ["O", 0.8872, 0.1272, 0.0518], ["O", 0.1586, 0.5597, 0.0968], ["O", 0.6522, 0.2348, 0.7171], ["Sc", 0.3353, 0.7959, 0.354], ["Sc", 0.4907, 0.4757, 0.0139], ["Sc", 0.3385, 0.3535, 0.7197], ["Sc", 0.752, 0.01, 0.0007], ["O", 0.7372, 0.301, 0.1676], ["O", 0.1928, 0.0635, 0.9976], ["Sc", 0.8364, 0.3415, 0.6546], ["Sc", 0.0832, 0.3114, 0.8137], ["O", 0.088, 0.0071, 0.2258], ["Sc", 0.1054, 0.4016, 0.1577], ["O", 0.01, 0.269, 0.2496], ["Sc", 0.5392, 0.5958, 0.284], ["O", 0.811, 0.0011, 0.8247], ["O", 0.9424, 0.3578, 0.4927], ["O", 0.8981, 0.9895, 0.6023], ["Sc", 0.1331, 0.3354, 0.4491], ["Si", 0.6289, 0.2249, 0.1033], ["O", 0.4012, 0.5015, 0.1727], ["Sc", 0.754, 0.0533, 0.496], ["O", 0.9684, 0.4476, 0.7322], ["O", 0.7182, 0.2295, 0.4739], ["O", 0.0354, 0.6306, 0.8685], ["O", 0.0779, 0.7527, 0.6522], ["O", 0.0748, 0.8223, 0.0136], ["O", 0.3432, 0.9962, 0.653], ["O", 0.7083, 0.4556, 0.5984], ["Sc", 0.864, 0.3076, 0.0126], ["O", 0.208, 0.4279, 0.5926], ["O", 0.2312, 0.6806, 0.4538], ["O", 0.9338, 0.6842, 0.2243], ["Sc", 0.237, 0.816, 0.6092], ["Sc", 0.0115, 0.6559, 0.0534], ["Sc", 0.0593, 0.1475, 0.1129], ["O", 0.2178, 0.4391, 0.8275], ["O", 0.6736, 0.9361, 0.3766], ["O", 0.2469, 0.2658, 0.1456], ["Sc", 0.5726, 0.3366, 0.5284], ["O", 0.4129, 0.1033, 0.8756], ["O", 0.7213, 0.7469, 0.5681], ["Sc", 0.8119, 0.8303, 0.283]]}, "structure_after_r2scan": {"lattice_angstrom": [[10.881, -0.261, -0.156], [-0.261, 10.996, -0.154], [-0.156, -0.154, 11.067]], "sites_fractional": [["O", 0.8878, 0.0954, 0.3795], ["Si", 0.9361, 0.4919, 0.4188], ["O", 0.9339, 0.46, 0.0997], ["O", 0.4339, 0.6468, 0.9666], ["O", 0.7711, 0.3984, 0.8652], ["O", 0.447, 0.7407, 0.2275], ["Sc", 0.6015, 0.6028, 0.6367], ["Sc", 0.3944, 0.3302, 0.2696], ["Sc", 0.3542, 0.1363, 0.0532], ["Sc", 0.0648, 0.7047, 0.352], ["Sc", 0.1862, 0.9158, 0.1197], ["Sc", 0.0526, 0.8136, 0.8332], ["Sc", 0.7963, 0.5503, 0.1798], ["O", 0.4633, 0.4653, 0.6164], ["O", 0.2541, 0.8494, 0.8209], ["O", 0.2144, 0.2128, 0.7518], ["Sc", 0.3207, 0.6549, 0.1149], ["O", 0.6238, 0.547, 0.0964], ["O", 0.6168, 0.0849, 0.134], ["Sc", 0.8464, 0.262, 0.3288], ["O", 0.2044, 0.918, 0.4541], ["O", 0.4339, 0.2157, 0.5978], ["Sc", 0.5725, 0.8377, 0.5065], ["Sc", 0.6963, 0.8472, 0.7501], ["O", 0.6623, 0.6453, 0.8093], ["O", 0.4428, 0.1632, 0.3413], ["O", 0.5141, 0.7806, 0.6783], ["O", 0.8172, 0.4554, 0.335], ["O", 0.5334, 0.4227, 0.371], ["Sc", 0.1355, 0.5595, 0.7238], ["Sc", 0.3312, 0.543, 0.51], ["Sc", 0.906, 0.7795, 0.5783], ["O", 0.6678, 0.2188, 0.956], ["Sc", 0.4074, 0.751, 0.8174], ["O", 0.5123, 0.3755, 0.856], ["O", 0.4385, 0.9348, 0.423], ["O", 0.4952, 0.2874, 0.102], ["O", 0.7043, 0.6744, 0.2928], ["Sc", 0.6555, 0.7134, 0.9948], ["O", 0.2002, 0.7638, 0.2253], ["Si", 0.9174, 0.047, 0.7463], ["O", 0.0473, 0.2947, 0.9909], ["Sc", 0.33, 0.0804, 0.4861], ["Sc", 0.8463, 0.5845, 0.8232], ["O", 0.3667, 0.9856, 0.1547], ["O", 0.6267, 0.9872, 0.6244], ["Si", 0.6441, 0.315, 0.8424], ["O", 0.926, 0.1954, 0.7375], ["Sc", 0.0526, 0.0152, 0.3984], ["O", 0.7488, 0.8545, 0.1052], ["O", 0.169, 0.1591, 0.459], ["Sc", 0.5115, 0.011, 0.2736], ["O", 0.9524, 0.8446, 0.4069], ["O", 0.8711, 0.769, 0.763], ["Sc", 0.5025, 0.0915, 0.7134], ["O", 0.8237, 0.6394, 0.9943], ["O", 0.0598, 0.5063, 0.3374], ["O", 0.3028, 0.6519, 0.6867], ["O", 0.9424, 0.6172, 0.4945], ["O", 0.0489, 0.9981, 0.79], ["O", 0.2783, 0.4129, 0.3725], ["Sc", 0.242, 0.0441, 0.8117], ["O", 0.6065, 0.8679, 0.9068], ["O", 0.4771, 0.67, 0.4552], ["O", 0.8811, 0.1251, 0.059], ["O", 0.1642, 0.5608, 0.0845], ["O", 0.6507, 0.2372, 0.7185], ["Sc", 0.3317, 0.7939, 0.3569], ["Sc", 0.4795, 0.471, 0.0146], ["Sc", 0.3374, 0.3529, 0.7156], ["Sc", 0.7406, 0.9996, 0.0072], ["O", 0.7398, 0.3018, 0.1669], ["O", 0.191, 0.0619, 0.9991], ["Sc", 0.8349, 0.3357, 0.6453], ["Sc", 0.083, 0.3113, 0.8157], ["O", 0.0833, 0.0091, 0.2234], ["Sc", 0.1107, 0.4091, 0.1598], ["O", 0.02, 0.2726, 0.2573], ["Sc", 0.5389, 0.5935, 0.2904], ["O", 0.8058, 0.0005, 0.8322], ["O", 0.9498, 0.3626, 0.4901], ["O", 0.8872, 0.9817, 0.6117], ["Sc", 0.1334, 0.3305, 0.4404], ["Si", 0.6269, 0.2259, 0.0996], ["O", 0.3946, 0.5017, 0.171], ["Sc", 0.7572, 0.0559, 0.4979], ["O", 0.9717, 0.4417, 0.7305], ["O", 0.7273, 0.2354, 0.4847], ["O", 0.0347, 0.6293, 0.8644], ["O", 0.0799, 0.7566, 0.654], ["O", 0.067, 0.8212, 0.0133], ["O", 0.3401, 0.9967, 0.6541], ["O", 0.7121, 0.4617, 0.6126], ["Sc", 0.8642, 0.3062, 0.0138], ["O", 0.2035, 0.4279, 0.5935], ["O", 0.2276, 0.6846, 0.4587], ["O", 0.9326, 0.6899, 0.217], ["Sc", 0.2424, 0.8176, 0.6126], ["Sc", 0.0111, 0.6502, 0.0501], ["Sc", 0.0634, 0.1505, 0.1127], ["O", 0.2257, 0.4419, 0.8279], ["O", 0.6747, 0.9355, 0.3728], ["O", 0.2471, 0.2625, 0.1466], ["Sc", 0.5724, 0.3363, 0.5249], ["O", 0.4145, 0.1052, 0.8782], ["O", 0.7189, 0.7479, 0.5733], ["Sc", 0.8031, 0.8233, 0.2762]]}, "run_times": ["r²SCAN and HSE06 on the channel's crystal in our DFT code (8 atoms): 44 s on 16 vCPUs (Intel Xeon).", "melt and quench of the insulator on the channel with PET-MAD, 10 runs (234 atoms): 520 to 1,463 s each on 16 vCPUs (AMD EPYC, Intel Xeon).", "r²SCAN relaxation of the stack in our DFT code, 10 runs (234 atoms): 180 to 473 s each on 16 vCPUs (AMD EPYC, Intel Xeon).", "melt, quench and vibrations of the glass with PET-MAD, on its energy's gradient, 6 runs (107 atoms): 3,267 to 3,553 s each on 4 vCPUs (AMD EPYC).", "r²SCAN relaxation of the glass in our DFT code, 6 runs (107 atoms): 120 to 359 s each on 16 vCPUs (AMD EPYC, Intel Xeon).", "levels of the glass in our DFT code, once with HSE06 and twice with dielectric-dependent PBE0, 6 runs (107 atoms): 250 to 1,252 s each on 16 vCPUs (AMD EPYC, Intel Xeon)."]}